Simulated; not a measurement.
{"formula": "KCaTbBr6", "space_group": "P-31c", "property": "refractive index and optical absorption", "method": {"name": "r²SCAN+rVV10 by independent particles, moved to HSE06's gap, without excitons, local fields, phonons or spin–orbit coupling", "program": "our DFT code", "known_error": "We have no test with 4f electrons held in the core, and in our tests on 54 other crystals with direct gaps over 1.2 eV, it missed the refractive index measured below the gap by 3% on average."}, "notes": ["The 4f electrons of Tb are held in the core, so every transition from or to them is missing, and the real crystal can absorb light below these onsets.", "The onsets rest on HSE06's gap, which is too narrow in such halides, and leave out excitons, which lower a real edge and so take back part of that error. In our tests on five, that gap lay from 1.5 eV under the measured edge of absorption to 0.3 above it.", "The remaining notes are on the crystal's structure and ground state.", "Tb is calculated as trivalent, with its 4f electrons held in the core, so their moment and levels are left out. Its PAW file is pslibrary's, regenerated with an added f projector that was set by agreement with VASP.", "The gap in r²SCAN+rVV10 is usually too narrow, but the 4f levels that are left out, above all Pr's and Tb's, can really lie inside a wide gap, and make the real one narrower still."], "values": {"refractive_index_at_long_wavelengths": 1.74, "electronic_permittivity": 3.04, "refractive_index_at_589_nm": 1.78, "refractive_index_at_589_nm_by_polarisation": {"across c": 1.78, "along c": 1.77}, "birefringence_at_long_wavelengths": 0.011, "birefringence_at_589_nm": 0.012, "abbe_number": 32, "onset_of_direct_absorption_at_1_per_μm_eV": 5.77, "onset_above_band_gap_eV": 0.07, "onset_of_direct_absorption_at_10_per_μm_eV": 5.87, "direct_absorption_at_589_nm_per_μm": 0, "efficiency_of_an_ideal_solar_cell_0.5_μm_thick_by_direct_absorption_percent": 0.0}, "structure": {"cell": {"a": 7.353, "c": 13.61}, "sites": [["K", "2b", 0, 0, 0], ["Ca", "2c", "1/3", "2/3", 0.25], ["Tb", "2d", "2/3", "1/3", 0.25], ["Br", "12i", 0.0078, 0.3714, 0.6309]], "relaxed_in": "r²SCAN+rVV10", "starting_structure": "a calculated one from the Alexandria database"}, "ground_state": {"method": "r²SCAN+rVV10", "program": "our DFT code", "energy_above_hull_meV_per_atom": 16, "magnetic_order_without_4f_moments": "none"}, "notes_on_the_results": {"notes": ["Every transition is moved up by 0.77 eV, which makes the least direct gap 5.74 eV, as in HSE06. The band gap in HSE06 is 5.69 eV, and without phonons nothing is absorbed between the two.", "The transition across r²SCAN+rVV10's least direct gap, at M, is forbidden or nearly so: its Kane energy 2|p|²/m is under 0.01 eV. The first transition at that point whose mean Kane energy is 1 eV or more lies 0.42 eV higher.", "The polarisations' onsets lie close together: their spread, from where one reaches 1 per μm to where all do, is 0.03 eV.", "Up to 13 eV, the mean ε₂, smoothed by 0.1 eV, has peaks of 4.3 at 6.4 eV, 3.6 at 7.6 eV and 4.6 at 8.3 eV."]}, "run_times": {"this_property": ["Our DFT code, HSE06 single point with band energies (18 atoms, 12 k-points, bands at 4 k-points): 2.7 min on 16 vCPUs (Intel Xeon).", "Our DFT code, r²SCAN+rVV10 single point with independent-particle optics (18 atoms, 32 k-points, 200 bands, k·p interpolation between the k-points): 2.4 min on 4 vCPUs (Intel Xeon).", "Our DFT code, r²SCAN+rVV10 single point with independent-particle optics (18 atoms, 32 k-points, 1 k-point for the optics, 78 empty bands): 78 s on 4 vCPUs (Intel Xeon).", "Together these used 58 vCPU-minutes."]}}